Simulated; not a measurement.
{"formula": "Cs2SO4", "space_group": "Pnma", "property": "point defect", "of": {"defect": "Cl on O's site", "site": ["O", "4c", 0.4376, 0.25, 0.5881]}, "method": {"name": "DD-RSH-CAM supercell at one k-point, with the atoms held where r²SCAN left them after a search in PBEsol, and corrected for its size", "program": "VASP 6.6.1, with our DFT code for the band gap and the permittivities, and pydefect 0.10.1 for the correction", "known_error": "Seventeen donors' levels were 0.19 eV from measured ones on average, but the six deeper than 0.1 eV were 0.4 off and the worst 1.7."}, "notes": ["Only the nearest neighbours are listed, so longer bonds may be left out.", "The remaining notes are on the crystal's structure and ground state.", "The gap in r²SCAN is typically 20 to 30% too narrow, by our tests."], "caution": "Some of these results are doubtful; see the notes after them.", "values": {"host_band_gap_eV": 9.92, "stable_charges": [1, 0, -1], "transition_levels": [{"charges": "+1/0", "above_valence_band_eV": 5.4, "below_conduction_band_eV": 4.51}, {"charges": "0/-1", "above_valence_band_eV": 5.6, "below_conduction_band_eV": 4.31}]}, "structure": {"cell": {"a": 8.279, "b": 6.259, "c": 10.962}, "sites": [["Cs", "4c", 0.0121, 0.25, 0.1982], ["Cs", "4c", 0.3264, 0.25, 0.9086], ["S", "4c", 0.2587, 0.25, 0.5828], ["O", "4c", 0.2026, 0.25, 0.4536], ["O", "4c", 0.4376, 0.25, 0.5881], ["O", "8d", 0.1949, 0.056, 0.6448]], "relaxed_in": "r²SCAN", "starting_structure": "a measured one from the Crystallography Open Database"}, "ground_state": {"method": "r²SCAN", "program": "our DFT code", "energy_above_hull_meV_per_atom": 0, "magnetic_order": "none"}, "notes_on_the_results": {"notes": ["Charges from +1 to −1 were calculated, in a supercell of 56 atoms whose images lie 10.4 Å apart. There, at one mean-value k-point, away from Γ, VASP relaxed 13 defect structures with PBEsol, and then, with r²SCAN, the best at each charge that the defect held. A relaxation stops, often at its first step in the second functional, once it is predicted to gain under 4 meV more in the first or 8 meV in the second, and that gain is counted. One that runs out of steps may have up to 50 meV left. The size correction (after Kumagai and Oba) uses a static permittivity of 6.4 to 7.0 by axis. Of three sites it is on the one that is lowest at a charge of +1, by 0.16 and 0.20 eV in PBEsol. Its other charges were started only there, and on another site its levels may differ.", "VASP then ran DD-RSH-CAM on three of the defect's structures and on the perfect cell, with the atoms held. Those are the states that were stable in r²SCAN or might become so, and the hybrid hasn't tested any other charge. The valence-band top is the perfect cell's highest level, moved by r²SCAN's step from its k-point to the true top, and the gap of 9.9 eV is DD-RSH-CAM's by our DFT code. DD-RSH-CAM's share of exact exchange falls from 100% at short range to 40% at long range, which is the inverse of the crystal's electronic permittivity, and is half way between at 0.4 Å.", "As the Fermi level rises through the gap, the defect's charge goes from +1 to 0, then −1. (+1/0) lies 5.40 eV above the valence-band top and 4.51 eV below the conduction-band bottom. (0/−1) lies 5.60 eV above the valence-band top and 4.31 eV below the conduction-band bottom.", "Counting from the valence-band top, the study from r²SCAN's energies, in HSE06's gap of 7.0 eV, has (+1/0) at 3.09 eV; (0/−1) at 3.61 eV. That puts (+1/0) 3.93 eV and (0/−1) 3.41 eV below HSE06's conduction-band bottom.", "At a charge of +1, it has 1 S at 2.10 Å, where O had 1 S at 1.48 Å, and lies 0.4 Å off the site. At a charge of 0, with one unpaired electron and 98% of the atoms' spin on one S, one Cl and three O, it has 1 S at 2.63 Å and 5 Cs at 3.06 to 3.54 Å, where O had 1 S at 1.48 Å and 5 Cs at 3.20 to 3.63 Å, and lies 0.7 Å off the site. At a charge of −1, it has 1 S at 2.94 Å, 5 Cs at 3.00 to 3.60 Å and 4 O at 3.15 to 3.43 Å, where O had 1 S at 1.48 Å, 2 O at 2.43 Å and 3 Cs at 3.20 to 3.38 Å, and lies 1.1 Å off the site, and one O atom has moved 0.8 Å away from the defect's site.", "At a charge of −1, DD-RSH-CAM leaves a force of 2.4 eV/Å, net of any in the perfect cell, on an atom, so that state might gain up to some tenths of an eV by relaxing.", "The charge 0 is stable by only 0.10 eV, which is within this method's error, so it may not be stable at all. In our tests on nine oxides of Zn, Cd or main-group metals, DD-RSH-CAM's gap was always wider than the measured one, by 0.7 eV on average. So this gap may be too wide, and levels may lie nearer one edge or both than is given.", "The remaining notes are on the crystal's structure and ground state.", "Learned potentials relaxed some other structures of this formula and put them higher, and DFT didn't calculate them, so one may still be lower."]}, "run_times": {"this_property": ["Our DFT code, r²SCAN DFPT permittivity and Born charges with their ground state (28 atoms, 24 k-points, further k-points of its own for the field's response): 20 s on 16 vCPUs (AMD EPYC).", "Our DFT code, RPA@r²SCAN dielectric matrix at one q-point with its ground state (28 atoms, 2 k-points, 2,369 empty bands, 100 eV screening cutoff): 3.2 min on 16 vCPUs (Intel Xeon).", "Our DFT code, DD-RSH-CAM single point (28 atoms, 12 k-points): 1.8 min on 16 vCPUs (Intel Xeon).", "Our DFT code, DD-RSH-CAM's screened stand-in single point with band energies (28 atoms, 12 k-points, bands at 1 k-point): 3.2 min on 16 vCPUs (Intel Xeon).", "Our DFT code, r²SCAN single point (28 atoms, 24 k-points): 21 s on 4 vCPUs (Intel Xeon).", "Our DFT code, HSE06 single point with band energies (28 atoms, 12 k-points, bands at 1 k-point): 99 s on 16 vCPUs (Intel Xeon).", "Our DFT code, r²SCAN single point with band energies (28 atoms, 54 k-points, bands at 4 k-points): 9 s on 16 vCPUs (AMD EPYC).", "Our DFT code, r²SCAN DFPT Γ-point phonons, permittivity and Born charges with their ground state (28 atoms, 24 k-points, further k-points of its own for the field's response): 76 s on 16 vCPUs (AMD EPYC).", "pydefect, finite-size charge corrections, 14 runs: 2 to 4 s each on 4 vCPUs, summing to 40 s.", "Its runs, timed or not, include those on the perfect crystal, and the semilocal search for the defect's structures."]}}